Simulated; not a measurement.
{"formula": "SiC", "space_group": "R3m", "property": "point defect", "of": {"defect": "B on Si's site", "site": ["Si", "3a", 0, 0, 0.5334]}, "method": {"name": "HSE06 supercell at one k-point, with the atoms held where r²SCAN left them after a search in PBEsol, and corrected for its size", "program": "VASP 6.6.1, with our DFT code for the band gap and the permittivities, and pydefect 0.10.1 for the correction", "known_error": "Only two deep acceptors' levels were checked, which were 0.06 and 0.13 eV deeper than measured; it binds localised holes less deeply than our study in r²SCAN, by up to 2 eV in the widest gaps."}, "notes": ["Charges from +1 to −1 were calculated, in a supercell of 120 atoms whose images lie 10.7 Å apart. There, at one mean-value k-point, away from Γ, VASP relaxed eight defect structures with PBEsol, and then, with r²SCAN, the best at each charge that the defect held. A relaxation stops, often at its first step in the second functional, once it is predicted to gain under 4 meV more in the first or 8 meV in the second, and that gain is counted. One that runs out of steps may have up to 50 meV left. The size correction (after Kumagai and Oba) uses a static permittivity of 9.8 to 10.3 by axis. Of three sites it is on the one that is lowest at a charge of −1, by 0.02 and 0.06 eV in PBEsol. Its other charges were started only there, and on another site its levels may differ. Of the five sites that Si has, only three were calculated.", "Only the nearest neighbours are listed, so longer bonds may be left out.", "The remaining notes are on the crystal's structure and ground state.", "The gap in r²SCAN is typically 20 to 30% too narrow, by our tests."], "caution": "Some of these results are doubtful; see the notes after them.", "values": {"host_band_gap_eV": 2.85, "stable_charges": [0, -1], "further_charges_may_be_stable": true, "transition_levels": [{"charges": "0/-1", "above_valence_band_eV": null, "below_conduction_band_eV": null}]}, "structure": {"cell": {"a": 3.078, "c": 37.775}, "sites": [["Si", "3a", 0, 0, 0], ["Si", "3a", 0, 0, 0.1334], ["Si", "3a", 0, 0, 0.2668], ["Si", "3a", 0, 0, 0.5334], ["Si", "3a", 0, 0, 0.7334], ["C", "3a", 0, 0, 0.05], ["C", "3a", 0, 0, 0.1833], ["C", "3a", 0, 0, 0.3167], ["C", "3a", 0, 0, 0.5835], ["C", "3a", 0, 0, 0.7835]], "relaxed_in": "r²SCAN", "starting_structure": "a calculated one from the Materials Project"}, "ground_state": {"method": "r²SCAN", "program": "our DFT code", "energy_above_hull_meV_per_atom": 0, "magnetic_order": "none"}, "notes_on_the_results": {"notes": ["VASP then ran HSE06 on three of the defect's structures and on the perfect cell, with the atoms held. Those are the states that were stable in r²SCAN or might become so, and the hybrid hasn't tested any other charge. The valence-band top is the perfect cell's highest level, moved by r²SCAN's step from its k-point to the true top, and the gap of 2.9 eV is HSE06's by our DFT code.", "A carrier is widely spread in the hybrid. In so small a cell its exchange with itself and the size correction then make its level too deep, so that isn't settled. In our tests such acceptors came out 0.15 to 0.35 eV deeper than measured.", "As the Fermi level rises through the gap, the defect's charge goes from 0 to −1. (0/−1) isn't settled, and came out 0.33 eV above the valence-band top and 2.52 eV below the conduction-band bottom. No positive state was found to be stable in the gap (but no starting structure put a second hole into the first one's distortion).", "Counting from the valence-band top, the study from r²SCAN's energies, in the same gap, has (0/−1) at 0.47 eV. That study's energy at a charge of 0 isn't plain r²SCAN's, whose self-interaction tends to spread a carrier. The trapped hole's energy is taken from its orbital, as calculated in the same structure without that carrier.", "At a charge of −1, it has 4 C at 1.76 Å, where Si had 4 C at 1.89 Å. At a charge of 0, with one unpaired electron, it has 4 C at 1.71 to 1.93 Å, where Si had 4 C at 1.89 Å.", "At a charge of 0 a carrier has a wide orbital, which in so small a cell gains up to 0.11 eV too much by exchange with itself, so it may be bound that much less. With self-interaction taken out, the study in r²SCAN traps a hole 0.47 eV from the valence-band top, at a charge of 0. Methods can differ by half an eV or more on such a carrier, even on one structure.", "HSE06 often makes so wide a gap too narrow, by a few tenths of an eV or, in the widest, by over 2 eV, so levels may lie further from one edge or both than is given, and one just inside the true gap may be missed.", "The remaining notes are on the crystal's structure and ground state.", "Another structure of this formula is level with the crystal within the error of its estimate. The estimate rests on a stored DFT result in VASP's r²SCAN, shifted by a fit to the scale of our DFT code's r²SCAN. Only the shift depends on a structure that a learned potential relaxed."]}, "run_times": {"this_property": ["Our DFT code, r²SCAN single point (10 atoms, 121 k-points): 5 s on 4 vCPUs (AMD EPYC).", "Our DFT code, HSE06 single point with band energies (10 atoms, 121 k-points, bands at 2 k-points): 2.6 min on 16 vCPUs (AMD EPYC).", "Our DFT code, r²SCAN single point with band energies (10 atoms, 200 k-points, bands at 4 k-points): 7 s on 4 vCPUs (AMD EPYC).", "Our DFT code, r²SCAN DFPT Γ-point phonons, permittivity and Born charges with their ground state (10 atoms, 121 k-points, 256-point k-mesh for the density and further k-points of its own for the field's response): 18 s on 16 vCPUs (AMD EPYC).", "pydefect, finite-size charge corrections, 12 runs: 2 to 3 s each on 4 vCPUs, summing to 27 s.", "Its runs, timed or not, include those on the perfect crystal, and the semilocal search for the defect's structures."]}}